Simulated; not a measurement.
{"material": "amorphous Si₆₅H₂₅O₁₀ at 1.950 g/cm³", "family": "covalent amorphous films", "design": {"base": "Si", "second": "O", "second_percent": 10, "third": "H", "third_percent": 25, "fourth": null, "fourth_percent": 0, "packing": 87}, "nominal_atomic_percent": {"H": 25.0, "O": 10.0, "Si": 65.0}, "method": "One cell of this glass, which learned potentials quenched from the melt and DFT then relaxed. One cell's values scatter about the glass's. Springs hindered gas molecules from forming while it was hot, and O from bonding to C or H. The density is an input. So fast a quench leaves far more dangling bonds than a real film has, and the composition may really crystallise or unmix. VASP then calculated the cells in r²SCAN+rVV10 at one k-point, without spin. A cell counts as relaxed if no force is over 0.15 eV/Å. A learned potential proposes how the ions follow a strain or a field, and directions in which it slides are pinned. That can leave one cell's modulus a fifth too high. The moduli are Voigt's averages, an upper bound. Neighbours are counted within 0.4 Å of the sum of their covalent radii but not across four-membered rings, and their means are over the atoms other than hydrogen. The mean bond length averages each kind of bond's median, and leaves out bonds to hydrogen. The formation energy is from the elements' crystals and molecules, whose runs had their own cutoff and k-meshes, with no correction. The electrons' responses are plain r²SCAN's. The spectrum is of independent electrons on a finer mesh, with the empty bands raised by HSE06's shift. The index is at 633 nm, from ε∞ in a finite field, with that spectrum's dispersion. A defect's absorption can pull a cell's index below √ε∞.", "check_against_measurements": {"summary": "Against measurements on deposited films, at their measured densities, this method's mean error, and its root-mean-square error in a change, were: Young's modulus 15% high and 31% (9 cases, and 4 with no value); index 31% high and 76% (10 cases, and 7 with no value); dielectric constant κ 4% low and 23% (13 cases, and 1 with no value). Over amorphous materials of all sorts, they were 1% high and 2% for 50 bond lengths, and 1% high and 13% for 53 coordination numbers. The index did no better than predicting no change. No formation energy or thermal conductivity was compared.", "properties": {"Young's modulus": {"bar": "missed, with an error in a change of 31%, against a bar of 22% and 143% for predicting no change", "least_change_taken_as_resolved": "37%"}, "dielectric constant κ": {"bar": "missed, with an error in a change of 23%, against a bar of 15% and 40% for predicting no change", "least_change_taken_as_resolved": "27%"}, "mean bond length": {"bar": "missed, with an error in a change of 2.7% among films, against a bar of 2% and 22% for predicting no change", "least_change_taken_as_resolved": "4%"}, "mean coordination number": {"bar": "missed, with an error in a change of 13% (15% among films), against a bar of 10% and 69% for predicting no change", "least_change_taken_as_resolved": "17%"}}, "failed": {"refractive index": "an error in a change of 76%, against a bar of 3.5% and 18% for predicting no change"}}, "caution": "Some of these results are doubtful; see the notes after them.", "atoms_in_the_cell": {"H": 30, "O": 12, "Si": 78}, "density_g_per_cm3": 1.95, "youngs_modulus_gpa": 66.406, "mean_coordination": 3.722, "mean_bond_length_angstrom": 2.254, "formation_energy_ev_per_atom": -0.238, "pressure_gpa": -0.523, "bulk_modulus_gpa": 40.481, "shear_modulus_gpa": 27.069, "hse06_gap_between_levels_at_gamma_ev": 0.641, "failures": ["It gave no response to a field. Its ε∞ was very uneven or far too large, as a level in the gap can make it, and is left out."], "structure_from_the_learned_potential": {"cubic_cell_side_angstrom": 12.713, "positions_angstrom": {"H": [[8.014, 9.29, 3.962], [1.321, 5.91, 6.133], [6.597, 12.253, 9.501], [5.385, 6.611, 2.814], [3.939, 4.214, 7.405], [3.615, 1.908, 6.882], [4.623, 5.478, 4.81], [10.315, 0.735, 3.309], [4.448, 11.145, 2.389], [7.563, 9.775, 7.128], [12.341, 12.38, 2.899], [6.019, 9.959, 11.035], [4.393, 0.301, 5.833], [7.507, 4.523, 12.259], [8.393, 10.51, 10.482], [7.323, 4.537, 9.984], [5.531, 5.339, 0.815], [9.009, 1.03, 10.973], [8.652, 12.164, 6.484], [8.794, 2.303, 0.215], [6.035, 9.899, 5.12], [2.561, 4.095, 5.668], [2.4, 8.286, 0.9], [11.905, 1.762, 2.112], [5.911, 8.987, 2.407], [9.47, 0.009, 9.247], [4.304, 12.555, 0.351], [6.393, 2.801, 9.147], [6.948, 5.118, 6.714], [6.24, 10.321, 8.415]], "O": [[8.348, 0.895, 4.711], [7.845, 11.94, 2.606], [5.987, 0.913, 3.622], [9.013, 11.211, 0.344], [6.55, 2.498, 5.668], [8.035, 1.904, 2.344], [6.216, 3.52, 3.279], [8.307, 4.543, 1.935], [4.091, 2.501, 4.507], [8.611, 3.486, 4.354], [9.042, 2.52, 6.781], [6.776, 12.572, 0.31]], "Si": [[10.723, 5.144, 12.562], [10.689, 0.241, 8.418], [5.147, 9.117, 11.92], [3.19, 11.661, 3.004], [3.028, 6.888, 8.444], [10.428, 4.159, 9.376], [7.816, 3.421, 2.923], [3.595, 11.153, 9.365], [10.396, 12.149, 0.43], [1.865, 9.724, 3.499], [11.284, 6.803, 6.871], [1.411, 3.478, 2.854], [1.391, 12.006, 6.208], [8.179, 2.352, 5.459], [2.628, 5.773, 0.185], [9.032, 9.308, 9.884], [7.384, 6.297, 7.518], [3.576, 11.89, 5.318], [0.332, 9.448, 8.868], [11.394, 5.975, 1.925], [10.004, 7.869, 2.091], [11.797, 6.052, 9.037], [4.968, 9.627, 8.12], [1.399, 11.56, 8.543], [11.298, 3.168, 11.368], [11.316, 9.302, 10.482], [4.663, 2.731, 11.809], [3.327, 8.307, 4.703], [5.258, 0.005, 9.967], [3.512, 2.907, 7.973], [2.0, 0.223, 1.31], [12.014, 11.226, 11.672], [1.385, 10.997, 0.033], [4.819, 5.184, 12.231], [2.42, 1.951, 12.315], [9.777, 1.531, 12.146], [12.009, 7.991, 0.944], [6.546, 9.219, 1.086], [2.069, 7.398, 6.423], [1.252, 9.108, 1.384], [0.628, 2.07, 10.64], [8.109, 7.38, 10.901], [0.233, 5.366, 3.484], [5.352, 7.297, 8.573], [12.546, 12.696, 9.88], [2.372, 5.675, 2.491], [2.021, 8.33, 10.062], [10.45, 2.482, 7.675], [4.232, 6.404, 3.716], [12.579, 5.188, 5.778], [1.461, 3.804, 0.571], [5.059, 2.281, 9.558], [1.36, 5.381, 9.231], [11.657, 7.096, 11.436], [0.108, 8.566, 6.733], [8.953, 9.502, 7.562], [9.366, 8.716, 4.217], [0.428, 1.276, 2.792], [2.54, 2.906, 4.782], [9.132, 7.533, 6.329], [8.222, 7.572, 0.561], [7.569, 0.656, 3.292], [5.642, 2.371, 4.3], [5.736, 7.062, 10.892], [10.82, 12.16, 2.79], [1.287, 3.137, 8.625], [8.415, 5.438, 9.524], [4.7, 9.883, 5.792], [0.825, 1.371, 5.222], [8.431, 5.255, 0.454], [0.233, 10.242, 5.114], [5.419, 0.443, 12.283], [10.706, 10.648, 4.604], [7.565, 11.36, 1.066], [12.529, 2.983, 6.667], [1.199, 6.523, 11.264], [3.044, 10.026, 11.313], [9.936, 11.461, 6.706]]}}, "structure_relaxed_by_dft": {"cubic_cell_side_angstrom": 12.713, "positions_angstrom": {"H": [[7.957, 9.341, 4.001], [1.385, 5.866, 6.092], [6.565, 12.229, 9.525], [5.5, 6.573, 2.913], [4.009, 4.17, 7.384], [3.643, 1.829, 6.937], [4.572, 5.457, 4.865], [10.384, 0.717, 3.319], [4.492, 11.12, 2.409], [7.572, 9.825, 7.1], [12.385, 12.259, 2.838], [6.009, 9.983, 11.025], [4.408, 0.252, 5.915], [7.521, 4.552, 12.233], [8.377, 10.563, 10.46], [7.31, 4.569, 9.999], [5.518, 5.359, 0.873], [9.087, 1.025, 10.917], [8.663, 12.189, 6.492], [8.74, 2.274, 0.173], [6.002, 9.85, 5.152], [2.519, 4.016, 5.795], [2.327, 8.246, 0.886], [11.941, 1.71, 2.003], [5.837, 8.971, 2.398], [9.475, 12.695, 9.203], [4.295, 12.519, 0.384], [6.423, 2.783, 9.114], [6.934, 5.128, 6.719], [6.254, 10.318, 8.401]], "O": [[8.376, 0.893, 4.7], [7.828, 11.936, 2.608], [5.986, 0.911, 3.644], [8.999, 11.185, 0.355], [6.586, 2.493, 5.687], [8.02, 1.9, 2.333], [6.21, 3.518, 3.298], [8.279, 4.541, 1.921], [4.108, 2.506, 4.586], [8.626, 3.488, 4.338], [9.087, 2.53, 6.764], [6.754, 12.542, 0.302]], "Si": [[10.742, 5.187, 12.575], [10.704, 0.251, 8.394], [5.129, 9.124, 11.893], [3.239, 11.683, 3.005], [3.028, 6.868, 8.418], [10.448, 4.184, 9.38], [7.807, 3.42, 2.917], [3.583, 11.159, 9.366], [10.369, 12.143, 0.428], [1.894, 9.75, 3.475], [11.281, 6.796, 6.852], [1.432, 3.482, 2.857], [1.372, 12.005, 6.197], [8.211, 2.353, 5.452], [2.596, 5.703, 0.121], [9.021, 9.351, 9.877], [7.384, 6.302, 7.526], [3.571, 11.886, 5.328], [0.323, 9.469, 8.837], [11.359, 5.982, 1.969], [9.958, 7.869, 2.146], [11.784, 6.119, 9.046], [4.969, 9.626, 8.138], [1.391, 11.585, 8.53], [11.31, 3.2, 11.404], [11.319, 9.306, 10.464], [4.683, 2.734, 11.827], [3.315, 8.283, 4.653], [5.233, 0.015, 9.98], [3.543, 2.882, 7.978], [2.016, 0.219, 1.308], [12.0, 11.252, 11.653], [1.36, 10.991, 0.037], [4.828, 5.175, 12.273], [2.439, 1.96, 12.312], [9.779, 1.532, 12.138], [11.943, 8.038, 0.997], [6.502, 9.2, 1.087], [2.051, 7.378, 6.393], [1.214, 9.105, 1.396], [0.644, 2.094, 10.631], [8.107, 7.425, 10.91], [0.302, 5.411, 3.436], [5.35, 7.298, 8.596], [12.542, 0.013, 9.875], [2.431, 5.676, 2.432], [2.001, 8.338, 10.02], [10.474, 2.501, 7.681], [4.271, 6.359, 3.718], [12.577, 5.212, 5.721], [1.353, 3.79, 0.525], [5.091, 2.291, 9.575], [1.339, 5.398, 9.218], [11.651, 7.17, 11.493], [0.091, 8.567, 6.703], [8.956, 9.536, 7.562], [9.297, 8.723, 4.249], [0.472, 1.345, 2.758], [2.548, 2.923, 4.795], [9.125, 7.547, 6.349], [8.199, 7.578, 0.577], [7.566, 0.653, 3.293], [5.652, 2.37, 4.333], [5.729, 7.05, 10.918], [10.869, 12.14, 2.775], [1.308, 3.144, 8.608], [8.414, 5.462, 9.539], [4.657, 9.854, 5.811], [0.844, 1.359, 5.189], [8.434, 5.264, 0.454], [0.235, 10.237, 5.083], [5.393, 0.432, 12.305], [10.691, 10.634, 4.59], [7.544, 11.34, 1.076], [12.555, 2.981, 6.652], [1.178, 6.557, 11.253], [3.012, 10.025, 11.31], [9.955, 11.479, 6.685]]}}, "notes_on_the_results": {"known_limit": "A later test found that the cells of amorphous Si₆₅H₂₅O₁₀ at 1.950 g/cm³ (a packing of 87) have partly unmixed. On average, Si is 90% of the atoms in a cell's richer half and 44% in the other, where a random mix would give about 72% and 58%. The means over the cells may therefore depend on their size, and needn't be a uniform film's. "}, "run_times": ["melt and quenches on learned NEPs in LAMMPS, and an anneal on PET-MAD-S 1.6, 6 runs (120 atoms): 5,298 to 7,808 s each on 4 vCPUs (AMD EPYC).", "r²SCAN+rVV10 relaxation in VASP, 6 runs (120 atoms): 608 to 2,032 s each on 16 vCPUs (AMD EPYC, Intel Xeon).", "r²SCAN response to a field in VASP, 4 runs (120 atoms): 1,730 to 2,915 s each on 16 vCPUs (AMD EPYC, Intel Xeon).", "r²SCAN+rVV10 force constants in VASP, 4 runs (120 atoms): 1,271 to 1,677 s each on 16 vCPUs (AMD EPYC).", "r²SCAN+rVV10 elastic constants in VASP, 6 runs (120 atoms): 1,620 to 2,264 s each on 16 vCPUs (AMD EPYC).", "HSE06 levels in VASP, 4 runs (120 atoms): 158 to 233 s each on 16 vCPUs (AMD EPYC).", "r²SCAN optical spectrum in VASP, 4 runs (120 atoms): 758 to 1,766 s each on 16 vCPUs (AMD EPYC).", "r²SCAN response to a field in VASP (again, by damped steps, as the Born charges had missed their sum rule), 2 runs (120 atoms): 3,604 to 7,161 s each on 16 vCPUs (AMD EPYC)."]}